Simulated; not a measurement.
{"formula": "SrCuAsF", "space_group": "P4/nmm", "property": "band gap", "method": {"name": "HSE06, without phonons or spin–orbit coupling", "program": "dft", "known_error": "In our tests HSE06 closed several narrow gaps, of up to 0.3 eV, and an optical one of 0.75 eV. A zero can also be false where the real crystal has a lower symmetry."}, "notes": ["The calculation keeps the crystal's symmetry, so it could miss a gap that needs orbitals or charges to order, or atoms to pair."], "values": {"band_gap_eV": 0.0}, "structure": {"origin_choice": 2, "cell": {"a": 4.096, "c": 8.64}, "sites": [["Sr", "2c", 0.25, 0.25, 0.3378], ["Cu", "2a", 0.75, 0.25, 0], ["As", "2c", 0.25, 0.25, 0.8485], ["F", "2b", 0.75, 0.25, 0.5]], "relaxed_in": "r²SCAN", "starting_structure": "a calculated one from the Alexandria database"}, "ground_state": {"method": "r²SCAN", "program": "dft", "energy_above_hull_meV_per_atom": 18, "band_gap_eV": 0.0, "magnetic_order": "none"}, "run_times": {"this_property": ["HSE06 single point with band energies (8 atoms, 128 k-points, bands at 3 k-points): 30 s on 16 vCPUs (AMD EPYC).", "HSE06 single point (8 atoms, 128 k-points): 19 s on 16 vCPUs (AMD EPYC).", "Together these used 13 vCPU-minutes."]}}